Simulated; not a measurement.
{"formula": "CoS2", "space_group": "Pa-3", "property": "relaxed structure and ground state", "method": {"name": "AM05", "program": "VASP 6.6.1", "in_general": "The crystal is relaxed with density functional theory in VASP, a plane-wave PAW code, using AM05, a GGA functional, with spin. DFT starts from a learned potential's guess (PET-MAD or PET-OMat) where that lies near the starting structure, and from the starting structure too where the guess goes far. A few collinear magnetic orders are tried wherever a moment survives, and the relaxation keeps the starting symmetry unless such an order lowers it. All this is at 0 K, for perfectly ordered crystals, without zero-point energy, spin–orbit coupling, a Hubbard U or long-range dispersion forces. VASP gives the energies, forces and stresses, and our own optimiser moves the atoms and the cell, with the stress corrected for the finite cutoff.", "caveats": ["The ground state's runs didn't search the filling of the open d or f shell, so a state of lower energy, perhaps with a gap, may have been missed."]}, "notes": ["This is the lowest state found from 13 collinear starts."], "values": {"volume_Å3_per_atom": 12.96, "density_g_per_cm3": 5.26, "band_gap_eV": 0.0, "magnetic_order": "ferromagnetic", "net_spin_moment_μB_per_formula_unit": 0.48, "largest_atomic_spin_moment_μB": 0.41}, "structure": {"cell": {"a": 5.377}, "sites": [["Co", "4a", 0, 0, 0], ["S", "8c", 0.3808, 0.3808, 0.3808]], "relaxed_in": "AM05", "starting_structure": "a measured one from the Crystallography Open Database", "before_relaxation": {"space_group": "Pa-3", "cell": {"a": 5.538}, "sites": [["Co", "4a", 0, 0, 0], ["S", "8c", 0.3899, 0.3899, 0.3899]]}}, "measured": ["Measured at an unlisted temperature: a = 5.538 Å (Nowack et al., Acta Crystallographica B, 1991; COD 9007682). The relaxed volume is 8.5% smaller. In the measured cell, the relaxed fractional coordinates put every atom within 0.09 Å of its measured place."], "notes_on_the_results": {"notes": ["Relaxed CoS₂: space group Pa-3, 12 atoms in the primitive cell, 12.96 Å³ per atom, 5.26 g/cm³", "Neighbours: Co has 6 S at 2.24 Å [CoS₆ octahedron, angles 85 to 95°]. S has 1 S at 2.22 Å and 3 Co at 2.24 Å. The shortest Co–Co distance is 3.80 Å.", "Elemental S couldn't be calculated in AM05, so there is no formation energy.", "Magnetism: ferromagnetic, with a net moment of 0.48 μB per formula unit (μ₀M = 0.145 T). The moments within atomic spheres, whose radii are about 0.4 of each atom's shortest bond and so grow with it, are Co 0.41 μB.", "Band gap (AM05): none, so it is a metal. The density of states at the Fermi level, averaged over about 0.1 eV, is 0.88 per eV per atom. Its spin polarisation is 10%, in favour of the minority spin."]}, "run_times": {"this_calculation": ["VASP, AM05 single point, 25 runs (12 atoms): from 32 s (54 k-points, spin-polarised, light settings) to 2.9 min (432 k-points, spin-polarised) on 16 vCPUs, summing to 28 min.", "VASP, AM05 single point, 7 runs (24 atoms, spin-polarised, light settings): from 3.1 min (128 k-points) to 7.8 min (64 k-points) on 32 vCPUs, summing to 32 min.", "The learned potential PET-OMat, finite-difference Hessian to precondition DFT's relaxation, 2 runs (12 atoms): 7 to 8 s each on 4 vCPUs (AMD EPYC).", "VASP, AM05 relaxation, 2 runs (12 atoms, 128 k-points, spin-polarised): 5.6 min (8 steps) and 7.2 min (7 steps) on 16 vCPUs (AMD EPYC).", "VASP, AM05 single point with band energies (12 atoms, 432 k-points, bands at 58 k-points, spin-polarised): 3.8 min on 16 vCPUs (AMD EPYC).", "Together these used 29 vCPU-hours."]}}